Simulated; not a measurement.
{"formula": "Y2CuAuO4", "space_group": "P-6m2", "property": "band gap", "method": {"name": "HSE06, without phonons or spin–orbit coupling, but for the values that name the coupling", "program": "dft", "known_error": "In our tests on 80 compounds of Cu or Ag, HSE06 missed the measured gap by 0.35 eV on average, and was usually too narrow."}, "notes": ["The change that spin–orbit coupling makes to the gap is from HSE06 made self-consistent with it.", "The remaining notes are on the crystal's structure and ground state.", "r²SCAN binds monovalent Cu in oxides too weakly against divalent Cu and the metal, by about 0.1 eV for each Cu atom in our test against measurement. So it makes Cu₂O unstable against CuO and Cu, though the real one is stable."], "values": {"band_gap_eV": 3.69, "gap_type": "indirect", "valence_top_at": "H", "conduction_bottom_at": "M", "least_direct_gap_eV": 3.78, "least_direct_gap_at": "M", "band_gap_with_spin_orbit_eV": 3.52, "gap_type_with_spin_orbit": "indirect, but nearly direct", "least_direct_gap_with_spin_orbit_eV": 3.54}, "structure": {"cell": {"a": 3.545, "c": 11.691}, "sites": [["Y", "2g", 0, 0, 0.2421], ["Cu", "1c", "1/3", "2/3", 0], ["Au", "1f", "2/3", "1/3", 0.5], ["O", "2h", "1/3", "2/3", 0.1546], ["O", "2i", "2/3", "1/3", 0.3272]], "relaxed_in": "r²SCAN", "starting_structure": "a calculated one from the Open Quantum Materials Database"}, "ground_state": {"method": "r²SCAN", "program": "dft", "energy_above_hull_meV_per_atom": 95, "band_gap_eV": 2.83, "band_gap_with_spin_orbit_eV": 2.76, "magnetic_order": "none"}, "run_times": {"this_property": ["HSE06 single point with band energies, 2 runs (8 atoms): 14 s (50 k-points, bands at 2 k-points) and 33 s (98 k-points, bands at 4 k-points) on 16 vCPUs (AMD EPYC).", "HSE06+SOC single point with band energies (8 atoms, 50 k-points, bands at 2 k-points): 68 s on 16 vCPUs (AMD EPYC).", "Together these used 31 vCPU-minutes."]}}